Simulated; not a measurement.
{"material": "AgTaO₃/La₀.₅Y₀.₅Al₀.₅Sc₀.₅O₃ on AgTaO₃(001)", "family": "junctions of perovskite oxides", "design": {"substrate": "AgTaO3", "face": "001", "first": "AgTaO3", "second": "La0.5Y0.5Al0.5Sc0.5O3"}, "junction": "AgTaO₃/La₀.₅Y₀.₅Al₀.₅Sc₀.₅O₃ on AgTaO₃(001)", "structure": "perovskite", "substrate": "AgTaO₃", "face": "(001)", "method": {"program": "dft", "version": "0.2.0 for most permittivities and relaxations of superlattices", "settings": "PAW at 520 eV. Each layer is relaxed in r²SCAN as a strained bulk crystal. Its band edges are those of a dielectric-dependent hybrid, which is PBE0 with its share of exact exchange set once to the inverse of the layer's electronic permittivity in r²SCAN. r²SCAN adds the shifts from a finer k-mesh and from spin–orbit coupling. The potentials at the atoms of an r²SCAN superlattice line up the two layers, whose middles are held while the interfaces relax, and the barriers are the mean of its two interfaces'."}, "check_against_measurements": {"summary": "The barrier for holes was compared with five measured junctions (Schafranek et al., 2011; Treske et al., 2015; Baniecki et al., 2017; Kim et al., 2019; Hoffmann et al., 2026), which are too few for a verdict. Two of the five are photoemission values that their authors think 0.3 and 0.4 eV too small, and two more junctions were left out since laboratories disagree. Its mean error was 0.58 eV in a value, more than the measured values' mean size of 0.34 eV, and 0.43 eV in a change between two junctions, which beats predicting no change (0.73 eV) only through one of the five. Two barriers calculated as 1.1 eV were measured as 0.16 and 0.30 eV, and one calculated as −0.54 eV as 0.15 eV. HSE06, which hadn't been chosen beforehand, did better on the same five, with 0.37 eV in a value and 0.16 eV in a change. The barrier for electrons did worse than predicting no change, with a mean error of 1.2 eV on six junctions, whose values were derived from valence offsets and gaps, or from tunnelling fits that their authors call underestimates (Kim et al., 2017 and 2019; Cho et al., 2021). Alloys and the gaps are unchecked.", "properties": {"barrier for holes": {"bar": "missed, with too few cases, an error in a change of 0.43 eV, against a bar of 0.35 and 0.73 for predicting no change, and an error in a value of 0.58 eV, against a bar of 0.17", "least_change_taken_as_resolved": "0.75 eV"}}, "failed": {"barrier for electrons": "an error in a change of 0.83 eV, against a bar of 0.13 and 0.27 for predicting no change"}}, "warnings": "An alloy is one small ordered cell, the interfaces are undoped, and the atoms don't vibrate. Whether a layer could be grown, or would relax its strain, separate or take another structure, is untested. Each bulk layer keeps a centre of inversion, so a ferroelectric is calculated unpolarised. The superlattice's free planes can polarise. In five junctions with a titanate, barring their moves in the plane changed the r²SCAN line-up by up to 0.05 eV. Relaxed in the DFT code's r²SCAN, eleven alloys' lattice constants lay from 0.1% below to 0.8% above the interpolated ones, so an alloy's strains can be out by that much. Two B cations in equal amounts are in rock-salt order, whose gap may be far from a random alloy's. The layers share an AO plane at one interface and a BO₂ plane at the other, and the barriers are the mean of the two. Those planes leave no charge even where the cations' valences differ, so any electron gas is left out.", "definitions": "The barrier for electrons is the second layer's conduction edge less the first's, and that for holes is the first's valence edge less the second's. Of the four methods, the last is the result, and the only one that the check against measurements speaks of. The substrate only sets the lattice in the plane. Strain is positive under tension, against a lattice that in an alloy is interpolated linearly between calculated ones.", "barriers_from_the_first_layer_into_the_second_eV": {"r²SCAN": {"electrons": 2.187, "holes": 0.303}, "HSE06": {"electrons": 2.429, "holes": 0.223}, "dielectric-dependent hybrid": {"electrons": 2.589, "holes": 0.617}, "that hybrid with spin–orbit coupling": {"electrons": 2.612, "holes": 0.688}}, "calculated_alignment": "straddling (type I)", "layers": [{"material": "AgTaO₃", "is_an_ordered_model_of_an_alloy": false, "strains_along_the_cell_vectors_in_the_plane_percent": [0.0, 0.0], "principal_strains_in_the_plane_percent": [0.0, 0.0], "strain_along_the_growth_percent": 0.07, "mean_bonds_A": {"Ta–O": 1.99}, "mean_B_O_B_angles_degrees": {"in the plane": 161.3, "across the plane": 162.3}, "electronic_permittivity_r2scan": 5.93, "share_of_exact_exchange": 0.169, "orbitals_of_the_edges_r2scan": {"valence": {"O 2p": 0.436, "Ag 4d": 0.559}, "conduction": {"Ta 5d": 1.0}}, "gap_eV": {"r²SCAN": 2.314, "HSE06": 3.42, "dielectric-dependent hybrid": 3.431, "that hybrid with spin–orbit coupling": 3.324}, "structure_before_relaxing_A": {"symbols": ["O", "O", "O", "O", "O", "O", "O", "O", "O", "O", "O", "O", "Ta", "Ta", "Ta", "Ta", "Ag", "Ag", "Ag", "Ag"], "cell": [[5.554, 0.0, 0.0], [0.0, 5.554, 0.0], [0.0, 0.0, 7.854]], "positions": [[1.24965, 1.52735, -0.196364], [4.02665, 1.24965, 0.196364], [1.52735, 4.30435, -0.196364], [4.30435, 4.02665, 0.196364], [0.277681, 0.0, 1.9635], [2.499319, 2.777, 1.9635], [1.52735, 1.24965, 4.123364], [4.30435, 1.52735, 3.730636], [1.24965, 4.02665, 4.123364], [4.02665, 4.30435, 3.730636], [-0.277681, 0.0, 5.8905], [3.054681, 2.777, 5.8905], [0.0, 0.0, 0.0], [2.777, 2.777, 0.0], [0.0, 0.0, 3.927], [2.777, 2.777, 3.927], [2.777, 0.0, 1.9635], [0.0, 2.777, 1.9635], [2.777, 0.0, 5.8905], [0.0, 2.777, 5.8905]]}, "structure_after_relaxing_A": {"symbols": ["O", "O", "O", "O", "O", "O", "O", "O", "O", "O", "O", "O", "Ta", "Ta", "Ta", "Ta", "Ag", "Ag", "Ag", "Ag"], "cell": [[5.554, 0.0, 0.0], [0.0, 5.554, 0.0], [0.0, 0.131086, 7.859649]], "positions": [[1.218605, 1.688135, 7.64296], [3.995605, 1.219952, 0.21669], [1.558395, 4.465135, 7.64296], [4.335395, 3.996952, 0.21669], [0.306145, 0.032772, 1.964912], [2.470855, 2.809772, 1.964912], [1.558395, 1.285495, 4.146514], [4.335395, 1.622592, 3.713135], [1.218605, 4.062495, 4.146514], [3.995605, 4.399592, 3.713135], [5.247855, 0.098315, 5.894737], [3.083145, 2.875315, 5.894737], [0.0, -0.0, 0.0], [2.777, 2.777, -0.0], [0.0, 0.065543, 3.929825], [2.777, 2.842543, 3.929825], [2.769594, 0.032772, 1.964912], [0.007406, 2.809772, 1.964912], [2.784406, 0.098315, 5.894737], [-0.007406, 2.875315, 5.894737]]}}, {"material": "La₀.₅Y₀.₅Al₀.₅Sc₀.₅O₃", "is_an_ordered_model_of_an_alloy": true, "strains_along_the_cell_vectors_in_the_plane_percent": [1.41, 1.41], "principal_strains_in_the_plane_percent": [1.41, 1.41], "strain_along_the_growth_percent": -0.71, "mean_bonds_A": {"Al–O": 1.936, "Sc–O": 2.097}, "mean_B_O_B_angles_degrees": {"in the plane": 151.6, "across the plane": 148.7}, "electronic_permittivity_r2scan": 4.33, "share_of_exact_exchange": 0.231, "orbitals_of_the_edges_r2scan": {"valence": {"O 2p": 0.96, "La 5p": 0.014, "La 5d": 0.011, "Y 4d": 0.008}, "conduction": {"O 2s": 0.019, "O 2p": 0.047, "Al 3p": 0.011, "Sc 3d": 0.437, "La 5d": 0.142, "La 4f": 0.198, "Y 4d": 0.145}}, "gap_eV": {"r²SCAN": 4.804, "HSE06": 6.072, "dielectric-dependent hybrid": 6.637, "that hybrid with spin–orbit coupling": 6.624}, "structure_before_relaxing_A": {"symbols": ["O", "O", "O", "O", "O", "O", "O", "O", "O", "O", "O", "O", "Al", "Sc", "Sc", "Al", "La", "Y", "La", "Y"], "cell": [[5.554, 0.0, 0.0], [0.0, 5.554, 0.0], [0.0, 0.0, 7.681386]], "positions": [[1.24965, 1.52735, -0.192026], [4.02665, 1.24965, 0.192026], [1.52735, 4.30435, -0.192026], [4.30435, 4.02665, 0.192026], [0.277713, 0.0, 1.920347], [2.499287, 2.777, 1.920347], [1.24965, 1.52735, 4.032719], [4.02665, 1.24965, 3.648667], [1.52735, 4.30435, 4.032719], [4.30435, 4.02665, 3.648667], [-0.277713, 0.0, 5.76104], [3.054713, 2.777, 5.76104], [0.0, 0.0, 0.0], [2.777, 2.777, 0.0], [0.0, 0.0, 3.840693], [2.777, 2.777, 3.840693], [2.777, 0.0, 1.920347], [0.0, 2.777, 1.920347], [2.777, 0.0, 5.76104], [0.0, 2.777, 5.76104]]}, "structure_after_relaxing_A": {"symbols": ["O", "O", "O", "O", "O", "O", "O", "O", "O", "O", "O", "O", "Al", "Sc", "Sc", "Al", "La", "Y", "La", "Y"], "cell": [[5.554, 0.0, 0.0], [0.0, 5.554, 0.0], [0.035513, -0.036262, 7.691306]], "positions": [[1.094316, 1.579275, 7.29157], [4.015618, 1.115503, 0.319057], [1.573896, 4.402235, 7.372249], [4.495198, 3.938463, 0.399736], [0.44853, 0.222039, 1.832529], [2.211366, 2.829004, 2.010882], [1.229342, 1.666646, 4.263025], [3.917639, 1.221623, 3.499597], [1.671874, 4.296115, 4.191709], [4.360172, 3.851092, 3.428281], [5.140983, -0.258301, 5.858777], [3.378147, 2.688734, 5.680424], [0.0, 0.0, -0.0], [2.777, 2.777, -0.0], [0.017757, -0.018131, 3.845653], [2.794757, 2.758869, 3.845653], [2.8247, -0.22051, 1.928709], [-0.051166, 2.499574, 1.902448], [2.764813, 0.184248, 5.762597], [0.08668, 3.018164, 5.788858]]}}], "superlattice": {"thicknesses_A": {"AgTaO₃": 21.6, "La₀.₅Y₀.₅Al₀.₅Sc₀.₅O₃": 25.0}, "atoms_held": [1, 3, 6, 8, 11, 14, 17, 20, 23, 26, 29, 31, 34, 36, 39, 42, 45, 48, 51, 53, 56, 59, 63, 66, 70, 73, 76, 79, 82, 85, 89, 92, 95, 98, 102, 105, 108, 111, 115, 118], "structure_before_relaxing_A": {"symbols": ["O", "O", "O", "O", "O", "O", "O", "O", "O", "O", "O", "O", "O", "O", "O", "O", "O", "O", "O", "O", "O", "O", "O", "O", "O", "O", "O", "O", "O", "O", "O", "O", "O", "Ta", "Ta", "Ta", "Ta", "Ta", "Ta", "Ta", "Ta", "Ta", "Ta", "Ta", "Ag", "Ag", "Ag", "Ag", "Ag", "Ag", "Ag", "Ag", "Ag", "Ag", "Ag", "O", "O", "O", "O", "O", "O", "O", "O", "O", "O", "O", "O", "O", "O", "O", "O", "O", "O", "O", "O", "O", "O", "O", "O", "O", "O", "O", "O", "O", "O", "O", "O", "O", "O", "O", "O", "O", "O", "O", "Al", "Al", "Al", "Sc", "Sc", "Sc", "Sc", "Sc", "Sc", "Sc", "Al", "Al", "Al", "La", "La", "La", "Y", "Y", "Y", "La", "La", "La", "La", "Y", "Y", "Y"], "cell": [[5.554, 0.0, 0.0], [0.0, 5.554, 0.0], [0.115417, 0.242635, 46.610779]], "positions": [[1.334022, 1.799684, 46.39409], [1.218605, 1.688135, 7.64296], [1.218605, 1.819221, 15.502609], [3.995605, 1.351038, 8.076339], [3.995605, 1.482124, 15.935988], [1.673812, 4.576684, 46.39409], [1.558395, 4.465135, 7.64296], [1.558395, 4.596221, 15.502609], [4.335395, 4.128038, 8.076339], [4.335395, 4.259124, 15.935988], [0.306145, 0.032772, 1.964912], [0.306145, 0.163858, 9.824561], [0.306145, 0.294944, 17.68421], [2.470855, 2.809772, 1.964912], [2.470855, 2.940858, 9.824561], [2.470855, 3.071944, 17.68421], [1.558395, 1.285495, 4.146514], [1.558395, 1.416581, 12.006163], [1.558395, 1.547667, 19.865812], [4.335395, 1.622592, 3.713135], [4.335395, 1.753678, 11.572784], [4.335395, 1.884764, 19.432433], [1.218605, 4.062495, 4.146514], [1.218605, 4.193581, 12.006163], [1.218605, 4.324667, 19.865812], [3.995605, 4.399592, 3.713135], [3.995605, 4.530678, 11.572784], [3.995605, 4.661764, 19.432433], [5.247855, 0.098315, 5.894737], [5.247855, 0.229401, 13.754386], [3.083145, 2.875315, 5.894737], [3.083145, 3.006401, 13.754386], [3.083145, 3.137487, 21.614035], [0.0, -0.0, -0.0], [5.554, 0.131086, 7.859649], [5.554, 0.262172, 15.719298], [2.777, 2.908086, 7.859649], [2.777, 3.039172, 15.719298], [5.554, 0.065543, 3.929825], [5.554, 0.196629, 11.789474], [5.554, 0.327715, 19.649123], [2.777, 2.842543, 3.929825], [2.777, 2.973629, 11.789474], [2.777, 3.104715, 19.649123], [2.769594, 0.032772, 1.964912], [2.769594, 0.163858, 9.824561], [2.769594, 0.294944, 17.68421], [0.007406, 2.809772, 1.964912], [5.561406, 2.940858, 9.824561], [5.561406, 3.071944, 17.68421], [2.784406, 0.098315, 5.894737], [2.784406, 0.229401, 13.754386], [5.546594, 2.875315, 5.894737], [5.546594, 3.006401, 13.754386], [5.546594, 3.137487, 21.614035], [1.067681, 1.966958, 23.137125], [1.103194, 1.930696, 30.828431], [1.138707, 1.894434, 38.519737], [4.024496, 1.466924, 23.855918], [4.060009, 1.430662, 31.547224], [4.095522, 1.3944, 39.23853], [4.015618, 1.115503, 0.319057], [1.547261, 4.789918, 23.217804], [1.582774, 4.753656, 30.90911], [1.618287, 4.717394, 38.600416], [4.504076, 4.289884, 23.936597], [4.539589, 4.253622, 31.627903], [4.575102, 4.21736, 39.319209], [4.495198, 3.938463, 0.399736], [0.457408, 0.57346, 25.36939], [0.492921, 0.537198, 33.060696], [0.528434, 0.500936, 40.752002], [2.220244, 3.180425, 25.547743], [2.255757, 3.144163, 33.239049], [2.29127, 3.107901, 40.930355], [1.23822, 2.018067, 27.799886], [1.273733, 1.981805, 35.491192], [1.309246, 1.945543, 43.182498], [3.926517, 1.573044, 27.036458], [3.96203, 1.536782, 34.727764], [3.997543, 1.50052, 42.41907], [1.680752, 4.647536, 27.72857], [1.716265, 4.611274, 35.419876], [1.751778, 4.575012, 43.111182], [4.36905, 4.202513, 26.965142], [4.404563, 4.166251, 34.656448], [4.440076, 4.129989, 42.347754], [5.114348, 0.129382, 21.704332], [5.149861, 5.64712, 29.395638], [5.185374, 5.610858, 37.086944], [5.220887, 5.574596, 44.77825], [3.387025, 3.040155, 29.217285], [3.422538, 3.003893, 36.908591], [3.458051, 2.967631, 44.599897], [5.562878, 0.351421, 23.536861], [5.598391, 0.315159, 31.228167], [5.633904, 0.278897, 38.919473], [2.785878, 3.128421, 23.536861], [2.821391, 3.092159, 31.228167], [2.856904, 3.055897, 38.919473], [2.777, 2.777, 0.0], [5.580635, 0.33329, 27.382514], [5.616148, 0.297028, 35.07382], [5.651661, 0.260766, 42.765126], [2.803635, 3.11029, 27.382514], [2.839148, 3.074028, 35.07382], [2.874661, 3.037766, 42.765126], [2.833578, 5.684911, 25.46557], [2.869091, 5.648649, 33.156876], [2.904604, 5.612387, 40.848182], [5.511712, 2.850995, 25.439309], [5.547225, 2.814733, 33.130615], [5.582738, 2.778471, 40.821921], [2.738178, 0.571931, 21.608152], [2.773691, 0.535669, 29.299458], [2.809204, 0.499407, 36.990764], [2.844717, 0.463145, 44.68207], [0.095558, 3.369585, 29.325719], [0.131071, 3.333323, 37.017025], [0.166584, 3.297061, 44.708331]]}, "structure_after_relaxing_A": {"symbols": ["O", "O", "O", "O", "O", "O", "O", "O", "O", "O", "O", "O", "O", "O", "O", "O", "O", "O", "O", "O", "O", "O", "O", "O", "O", "O", "O", "O", "O", "O", "O", "O", "O", "Ta", "Ta", "Ta", "Ta", "Ta", "Ta", "Ta", "Ta", "Ta", "Ta", "Ta", "Ag", "Ag", "Ag", "Ag", "Ag", "Ag", "Ag", "Ag", "Ag", "Ag", "Ag", "O", "O", "O", "O", "O", "O", "O", "O", "O", "O", "O", "O", "O", "O", "O", "O", "O", "O", "O", "O", "O", "O", "O", "O", "O", "O", "O", "O", "O", "O", "O", "O", "O", "O", "O", "O", "O", "O", "O", "Al", "Al", "Al", "Sc", "Sc", "Sc", "Sc", "Sc", "Sc", "Sc", "Al", "Al", "Al", "La", "La", "La", "Y", "Y", "Y", "La", "La", "La", "La", "Y", "Y", "Y"], "cell": [[5.554, 0.0, 0.0], [0.0, 5.554, 0.0], [0.115417, 0.242635, 46.610779]], "positions": [[1.191721, 1.773444, 46.098967], [1.218605, 1.688135, 7.64296], [1.22364, 1.814692, 15.496435], [3.995605, 1.351038, 8.076339], [4.010466, 1.49923, 15.939487], [1.61177, 4.57903, 46.13474], [1.558395, 4.465135, 7.64296], [1.553336, 4.593396, 15.4757], [4.335395, 4.128038, 8.076339], [4.326801, 4.268305, 15.935482], [0.404829, 0.071492, 1.986079], [0.306145, 0.163858, 9.824561], [0.322374, 0.264189, 17.679751], [2.372622, 2.830795, 2.050175], [2.470855, 2.940858, 9.824561], [2.434294, 3.087804, 17.656283], [1.550506, 1.303527, 4.215284], [1.558395, 1.416581, 12.006163], [1.572453, 1.569896, 19.885328], [4.333188, 1.599084, 3.705176], [4.335395, 1.753678, 11.572784], [4.33553, 1.903077, 19.394252], [1.256763, 4.1067, 4.219911], [1.218605, 4.193581, 12.006163], [1.285375, 4.414601, 19.921711], [4.055967, 4.376032, 3.700067], [3.995605, 4.530678, 11.572784], [3.944283, 4.753029, 19.433564], [5.21398, 0.107475, 5.910425], [5.247855, 0.229401, 13.754386], [3.107333, 2.881714, 5.918802], [3.083145, 3.006401, 13.754386], [3.149711, 3.129286, 21.501405], [-0.027878, -0.003224, 0.11332], [5.554, 0.131086, 7.859649], [5.556629, 0.261453, 15.71722], [2.777, 2.908086, 7.859649], [2.776201, 3.042335, 15.697827], [5.574578, 0.065616, 3.996837], [5.554, 0.196629, 11.789474], [5.540894, 0.355586, 19.658533], [2.785763, 2.841714, 3.917214], [2.777, 2.973629, 11.789474], [2.778959, 3.146511, 19.61083], [2.793612, 0.01094, 2.01229], [2.769594, 0.163858, 9.824561], [2.75528, 0.311843, 17.619079], [0.000183, 2.775903, 1.967178], [5.561406, 2.940858, 9.824561], [5.562939, 3.085497, 17.673565], [2.779058, 0.103255, 5.916324], [2.784406, 0.229401, 13.754386], [5.541413, 2.879148, 5.903645], [5.546594, 3.006401, 13.754386], [5.553802, 3.169897, 21.849773], [1.233186, 1.790103, 23.247667], [1.103194, 1.930696, 30.828431], [1.136129, 1.893384, 38.513878], [4.08326, 1.479173, 23.813969], [4.060009, 1.430662, 31.547224], [4.094341, 1.39058, 39.222607], [3.869992, 0.981097, 0.180358], [1.588031, 4.788677, 23.355811], [1.582774, 4.753656, 30.90911], [1.615957, 4.71093, 38.589932], [4.440061, 4.378662, 23.965835], [4.539589, 4.253622, 31.627903], [4.572366, 4.212926, 39.303922], [4.539932, 3.83386, 0.156769], [0.43325, 0.571763, 25.422039], [0.492921, 0.537198, 33.060696], [0.526834, 0.491259, 40.711089], [2.229935, 3.160405, 25.576075], [2.255757, 3.144163, 33.239049], [2.293873, 3.099192, 40.902555], [1.245134, 2.019696, 27.822909], [1.273733, 1.981805, 35.491192], [1.297349, 1.92686, 43.117517], [3.932008, 1.580571, 27.0621], [3.96203, 1.536782, 34.727764], [3.992589, 1.48745, 42.377281], [1.688623, 4.650219, 27.73818], [1.716265, 4.611274, 35.419876], [1.732624, 4.556041, 43.054061], [4.380479, 4.195192, 26.9827], [4.404563, 4.166251, 34.656448], [4.440412, 4.107956, 42.331141], [5.235514, 0.298938, 21.582122], [5.147689, 5.645626, 29.409583], [5.185374, 5.610858, 37.086944], [5.203538, 5.585535, 44.684507], [3.388887, 3.046074, 29.231115], [3.422538, 3.003893, 36.908591], [3.432881, 2.931079, 44.570119], [5.605513, 0.31901, 23.588502], [5.598391, 0.315159, 31.228167], [5.631148, 0.275755, 38.896773], [2.764659, 3.087008, 23.580901], [2.821391, 3.092159, 31.228167], [2.857309, 3.050933, 38.901697], [2.781756, 2.802845, 0.058168], [5.582045, 0.340493, 27.403248], [5.616148, 0.297028, 35.07382], [5.650515, 0.250128, 42.69268], [2.810276, 3.112212, 27.402314], [2.839148, 3.074028, 35.07382], [2.864899, 3.023965, 42.732267], [2.832687, 5.69992, 25.487361], [2.869091, 5.648649, 33.156876], [2.898677, 5.600861, 40.813332], [5.510898, 2.866342, 25.439736], [5.547225, 2.814733, 33.130615], [5.587131, 2.769854, 40.786714], [2.765256, 0.396162, 21.760834], [2.775649, 0.537145, 29.306148], [2.809204, 0.499407, 36.990764], [2.838821, 0.461988, 44.612951], [0.095982, 3.370845, 29.324393], [0.131071, 3.333323, 37.017025], [0.133055, 3.287154, 44.614115]]}}, "run_times": ["r²SCAN relaxation of a strained layer in the DFT code, 4 runs (20 atoms): 20 to 135 s each on 16 vCPUs (AMD EPYC, Intel Xeon).", "r²SCAN bands and permittivity of a strained layer in the DFT code, 2 runs (20 atoms): 118 to 129 s each on 16 vCPUs (Intel Xeon).", "r²SCAN, HSE06, dielectric-dependent hybrid and spin–orbit levels of a strained layer in the DFT code, 2 runs (20 atoms): 158 to 310 s each on 16 vCPUs (AMD EPYC, Intel Xeon).", "r²SCAN relaxation of the superlattice (120 atoms): 605 s on 16 vCPUs (Intel Xeon)."]}